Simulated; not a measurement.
{"formula": "AgGaSe2", "space_group": "I-42d", "property": "relaxed structure and ground state", "method": {"name": "vdW-DF3-opt2", "program": "VASP 6.6.1", "in_general": "The crystal is relaxed with density functional theory in VASP, a plane-wave PAW code, using vdW-DF3-opt2, a nonlocal van der Waals functional, with spin. DFT starts from a learned potential's guess (PET-MAD or PET-OMat) where that lies near the starting structure, and from the starting structure too where the guess goes far. A few collinear magnetic orders are tried wherever a moment survives, and the relaxation keeps the starting symmetry unless such an order lowers it. All this is at 0 K, for perfectly ordered crystals, without zero-point energy, spin–orbit coupling or a Hubbard U. VASP gives the energies, forces and stresses, and our own optimiser moves the atoms and the cell, with the stress corrected for the finite cutoff."}, "values": {"volume_Å3_per_atom": 25.03, "density_g_per_cm3": 5.57, "formation_energy_eV_per_atom": -0.396, "band_gap_eV": 0.12, "least_direct_gap_eV": 0.12, "magnetic_order": "none"}, "structure": {"cell": {"a": 5.987, "c": 11.169}, "sites": [["Ag", "4a", 0, 0, 0], ["Ga", "4b", 0, 0, 0.5], ["Se", "8d", 0.2764, 0.25, 0.125]], "relaxed_in": "vdW-DF3-opt2", "starting_structure": "a measured one from the Crystallography Open Database", "before_relaxation": {"space_group": "I-42d", "cell": {"a": 5.973, "c": 10.88}, "sites": [["Ag", "4a", 0, 0, 0], ["Ga", "4b", 0, 0, 0.5], ["Se", "8d", 0.27, 0.25, 0.125]]}}, "measured": ["Measured at an unlisted temperature: a = 5.973 Å and c = 10.880 Å (Hahn et al., Zeitschrift für anorganische und allgemeine Chemie, 1953; COD 1509351). The relaxed volume is 3.1% larger. In the measured cell, the relaxed fractional coordinates put every atom within 0.04 Å of its measured place."], "notes_on_the_results": {"notes": ["Relaxed AgGaSe₂: space group I-42d, 8 atoms in the primitive cell, 25.03 Å³ per atom, 5.57 g/cm³", "Neighbours: Ag has 4 Se at 2.63 Å [AgSe₄ tetrahedron, angles 106 to 116°]. Ga has 4 Se at 2.45 Å [GaSe₄ tetrahedron]. Se has 2 Ga at 2.45 Å and 2 Ag at 2.63 Å.", "Formation energy: −0.396 eV per atom, from fcc Ag (space group Fm-3m), α-Ga (space group Cmce) and trigonal Se (space group P3_121).", "Magnetism: no moments survive from a start with parallel spins.", "Band gap (vdW-DF3-opt2): 0.12 eV, direct, at Γ."]}, "run_times": {"this_calculation": ["VASP, vdW-DF3-opt2 single point, 3 runs (8 atoms): from 25 s (3×3×3 k-mesh, spin-polarised, light settings) to 69 s (5×5×5 k-mesh) on 16 vCPUs (AMD EPYC), summing to 2.5 min.", "The learned potential PET-OMat, finite-difference Hessian to precondition DFT's relaxation (8 atoms): 7 s on 4 vCPUs (AMD EPYC).", "VASP, vdW-DF3-opt2 relaxation (8 atoms, 75 k-points, 3 steps): 74 s on 16 vCPUs (AMD EPYC).", "VASP, vdW-DF3-opt2 single point with band energies (8 atoms, 5×5×5 k-mesh, bands at 76 k-points): 75 s on 16 vCPUs (AMD EPYC).", "Together these used 80 vCPU-minutes."]}}